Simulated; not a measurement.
{"formula": "ZnInGaTeS3", "space_group": "P1", "property": "effective masses", "method": {"name": "r²SCAN+rVV10 without spin–orbit coupling or phonons, as the bare bands' conductivity masses, averaged over each edge's carriers at 300 K", "program": "The DFT code and BoltzTraP2 26.3.1", "known_error": "In our tests against HSE06 with spin–orbit coupling, r²SCAN's mean masses were 8% off for the electrons of 12 semiconductors and 13% off for the holes of nine, which were mostly too light."}, "notes": ["A carrier's mass is the harmonic mean over directions.", "The distance to the next band is the least at one k-point, among the states within 0.1 eV of the edge.", "Spin–orbit coupling on its heavy atoms can change the masses markedly.", "The remaining notes are on the crystal's structure and ground state.", "The gap in r²SCAN+rVV10 is typically 20 to 30% too narrow, by our tests."], "values": {"electron_mass_mₑ": 0.23, "electron_masses_by_direction_mₑ": {"at 9° from [1−10]": 0.2, "at 9° from [11−1]": 0.21, "at 14° from [111]": 0.29}, "electron_density_of_states_mass_mₑ": 0.22, "effective_density_of_conduction_states_at_300_K_per_cm3": 2.6e+18, "conduction_bottom_at": "Γ", "distance_to_the_next_conduction_band_eV": 1.15, "hole_mass_mₑ": 0.87, "hole_masses_by_direction_mₑ": {"at 7° from [11−1]": 0.37, "at 26° from [011]": 1.8, "at 27° from [1−10]": 6.0}, "hole_density_of_states_mass_mₑ": 2.0, "effective_density_of_valence_states_at_300_K_per_cm3": 7.3e+19, "valence_top_at": "Γ", "distance_to_the_next_valence_band_eV": 0.18}, "structure": {"cell": {"a": 5.664, "b": 5.676, "c": 6.558, "alpha": 113.24, "beta": 113.09, "gamma": 92.3}, "sites": [["Zn", "1a", 0, 0, 0], ["In", "1a", 0.4849, 0.5231, 0.0073], ["Ga", "1a", 0.2627, 0.7867, 0.5229], ["Te", "1a", 0.8796, 0.3762, 0.3075], ["S", "1a", 0.116, 0.1196, 0.7438], ["S", "1a", 0.3606, 0.9047, 0.2647], ["S", "1a", 0.6156, 0.6595, 0.743]], "relaxed_in": "r²SCAN+rVV10", "starting_structure": "a calculated one from the Open Quantum Materials Database"}, "ground_state": {"method": "r²SCAN+rVV10", "program": "dft", "energy_above_hull_meV_per_atom": 49, "magnetic_order": "none"}, "run_times": {"this_property": ["r²SCAN+rVV10 single point with band energies, 5 runs (7 atoms, 4×4×4 k-mesh): from 12 s (bands at 265 k-points) to 22 s (bands at 170 k-points) on 16 vCPUs (AMD EPYC), summing to 77 s.", "BoltzTraP2, band interpolation and Boltzmann transport (7 atoms, 4 bands, 702 irreducible k-points): 13 s on 4 vCPUs (AMD EPYC).", "Together these used 21 vCPU-minutes."]}}